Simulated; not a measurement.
{"formula": "MoO3Cl", "space_group": "P1", "property": "effective masses", "method": {"name": "r²SCAN+rVV10 without spin–orbit coupling or phonons, as the bare bands' conductivity masses, averaged over each edge's carriers at 300 K", "program": "The DFT code and BoltzTraP2 26.3.1"}, "notes": ["The layers lie in the ab plane.", "A carrier's mass is the harmonic mean over directions.", "The distance to the next band is the least at one k-point, among the states within 0.1 eV of the edge.", "Values are capped at 50 mₑ. A heavier mass is only rough, and the interpolation's noise can make it far too light.", "Coordinates of k are in the reciprocal axes of the conventional cell."], "caution": "Some of these results are doubtful; see the notes after them.", "values": {"electron_mass_mₑ": 0.43, "electron_masses_by_direction_mₑ": {"along b": 0.25, "along a": 0.35, "normal to the ab plane": "over 50"}, "electron_mass_within_layers_mₑ": 0.29, "electron_density_of_states_mass_mₑ": 1.5, "effective_density_of_conduction_states_at_300_K_per_cm3": 4.5e+19, "conduction_bottom_at": "zone-boundary point k = (0, 0, 0.5)", "distance_to_the_next_conduction_band_eV": 1.46, "hole_mass_mₑ": 1.5, "hole_masses_by_direction_mₑ": {"along a": 0.78, "along b": 1.3, "normal to the ab plane": "over 50"}, "hole_mass_within_layers_mₑ": 0.98, "hole_density_of_states_mass_mₑ": 3.5, "effective_density_of_valence_states_at_300_K_per_cm3": 1.7e+20, "valence_top_at": "zone-boundary point k = (0.5, 0, 0)", "distance_to_the_next_valence_band_eV": 0.29}, "structure": {"cell": {"a": 3.769, "b": 7.148, "c": 7.5, "alpha": 62.18, "beta": 80.53, "gamma": 90.1}, "sites": [["Mo", "1a", 0, 0, 0], ["Mo", "1a", 0.1839, 0.5734, 0.8486], ["O", "1a", 0.0808, 0.7629, 0.9555], ["O", "1a", 0.1018, 0.2937, 0.89], ["O", "1a", 0.2646, 0.7232, 0.5937], ["O", "1a", 0.5613, 0.0226, 0.9367], ["O", "1a", 0.6208, 0.534, 0.9135], ["O", "1a", 0.9266, 0.9069, 0.2542], ["Cl", "1a", 0.61, 0.441, 0.4385], ["Cl", "1a", 0.7901, 0.2029, 0.3886]], "relaxed_in": "r²SCAN+rVV10", "starting_structure": "a calculated one from the Alexandria database"}, "ground_state": {"method": "r²SCAN+rVV10", "program": "dft", "energy_above_hull_meV_per_atom": 86, "magnetic_order": "none"}, "notes_on_the_results": {"notes": ["Electrons, whose edge lies at the zone-boundary point k = (0, 0, 0.5): 0.25 mₑ along b, 0.35 along a and 6300 normal to the ab plane, with a harmonic mean of 0.43. Within the layers the mass runs from 0.25 mₑ along b to 0.35 along a, with a harmonic mean of 0.29. Their density-of-states mass, with all bands and valleys, is 1.48 mₑ. At the edge's own wavevector, the next band lies 1.54 eV higher. Among the states within 0.1 eV of the edge, that vertical distance falls to about 1.46 eV.", "Holes, whose edge lies at the zone-boundary point k = (0.5, 0, 0): 0.78 mₑ along a, 1.33 along b and 22000 normal to the ab plane, with a harmonic mean of 1.48. Within the layers the mass runs from 0.78 mₑ along a to 1.33 along b, with a harmonic mean of 0.98. Their density-of-states mass, with all bands and valleys, is 3.52 mₑ. At the edge's own wavevector, the next band lies 0.39 eV lower. Among the states within 0.1 eV of the edge, that vertical distance falls to about 0.29 eV.", "The gap of these bands, 1.00 eV, is well under HSE06's with spin–orbit coupling, 1.83, so a light band's mass is probably too light.", "The remaining notes are on the crystal's structure and ground state.", "The crystal's relaxation moved far from the starting structure.", "At its size, the gap in r²SCAN+rVV10 is typically 20 to 40% too narrow, by our tests, and can be under half the real one."], "on_the_method": {"known_error": "These bands' gap is far from HSE06's, which our tests don't cover, and a light band's mass can then be off by a factor of two or more."}}, "run_times": {"this_property": ["r²SCAN+rVV10 single point with band energies, 6 runs (10 atoms, 128 k-points): from 4 s (bands at 1 k-point) to 24 s (bands at 320 k-points) on 16 vCPUs, summing to 78 s.", "BoltzTraP2, band interpolation and Boltzmann transport (10 atoms, 3 bands, 690 irreducible k-points): 17 s on 4 vCPUs (AMD EPYC).", "Together these used 22 vCPU-minutes."]}}